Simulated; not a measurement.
{"formula": "Ag3TaS4", "space_group": "P-43m", "property": "core-level binding energy in X-ray photoemission", "of": {"line": "Ag 3d5/2"}, "method": {"name": "HSE06 without the valence electrons' spin–orbit coupling, with a core electron taken out of one atom in a supercell of 32 atoms, and the valence electrons relaxed (ΔSCF)", "program": "dft", "known_error": "In our tests without moments, this calculation in HSE06 put 15 measured lines of elements past Ti too low by 0.4 to 2.8 eV, so only differences between one element's crystals should be set against measurements."}, "notes": ["The hole leaves the supercell charged. The DFT code adds 0.48 eV for its periodic images, with the electrons' permittivity of 4.6 that it gives in r²SCAN.", "Counted from the valence band's top, an energy tells as much of that top as of the atom's charge, and a spectrum that is counted from the Fermi level would lie higher.", "The energies are the calculation's own, with no measured line to set their scale. In the supercell, the DFT code's search for a lower state of the electrons was off. Satellites, vibrations and surfaces are left out.", "The remaining notes are on the crystal's structure and ground state.", "r²SCAN+rVV10 puts Cu's and Ag's filled d levels too high, so such a compound's gap is typically 0.6 to 1.1 eV too narrow, and can close."], "values": {"binding_energy_from_the_valence_band_top_eV": 365.5, "counted_from": "the valence band's top"}, "structure": {"cell": {"a": 6.015}, "sites": [["Ag", "3c", 0, 0.5, 0.5], ["Ta", "1b", 0.5, 0.5, 0.5], ["S", "4e", 0.2762, 0.2762, 0.2762]], "relaxed_in": "r²SCAN+rVV10", "starting_structure": "a calculated one, made by putting other elements into a structure from the Materials Project or the Crystallography Open Database and relaxing it with the learned potential PET-OMat"}, "ground_state": {"method": "r²SCAN+rVV10", "program": "dft", "energy_above_hull_meV_per_atom": 34, "magnetic_order": "none"}, "notes_on_the_results": {"notes": ["The same calculation in plain r²SCAN gives 368.17 eV. Part of that difference is the core's own, and alike in all of the element's crystals."]}, "run_times": {"this_property": ["HSE06 single point (8 atoms, 32 k-points): 16 s on 16 vCPUs (Intel Xeon).", "r²SCAN DFPT permittivity and Born charges with their ground state (8 atoms, 5×5×5 k-mesh, further k-points of its own for the field's response): 20 s on 4 vCPUs (AMD EPYC).", "pydefect, image-charge correction: 3 s on 4 vCPUs (AMD EPYC).", "HSE06 ΔSCF core-level binding energy from a ground state and a spin-polarised core-hole run (32 atoms, 2×2×2 k-mesh): 12 min on 16 vCPUs (AMD EPYC).", "r²SCAN+rVV10 single point (8 atoms, 32 k-points): 6 s on 4 vCPUs (AMD EPYC).", "r²SCAN single point (8 atoms, 32 k-points): 7 s on 4 vCPUs (AMD EPYC).", "r²SCAN ΔSCF core-level binding energy from a ground state and a spin-polarised core-hole run (32 atoms, 2×2×2 k-mesh): 24 s on 16 vCPUs (AMD EPYC).", "Together these used 3.5 vCPU-hours."]}}